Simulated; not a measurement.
{"formula": "CaTi2O5", "space_group": "Cmcm", "property": "infrared spectrum", "method": {"name": "r²SCAN, from the harmonic vibrations at Γ and the Born charges", "program": "dft", "known_error": "In our tests of r²SCAN on 200 measured infrared and Raman lines of 41 crystals, half of the frequencies were within 1.6% and nine in ten within 7%, soft ones worst, but no intensity was compared with a measurement."}, "notes": ["By symmetry, the optical modes are 8Ag + 5B1g + 3B2g + 8B3g, seen in Raman spectra alone; 7B1u + 7B2u + 4B3u, seen in infrared spectra alone; and 3Au, seen in neither.", "Only a few kinds of bond are examined in naming a mode's motion, so it may also stretch others.", "The lines are at their harmonic, transverse frequencies. Stability away from Γ wasn't calculated. Intensities are areas, averaged over directions and for a mole of the formula as it's written. A relative one has the largest as 100, and is null where symmetry forbids the line. Brackets give the direction of the field that is absorbed. Only the main shares of the kinetic energy are given.", "The remaining notes are on the crystal's structure and ground state.", "In a wide-gap oxide of Ti, V, Nb, Ta, Mo or W, the gap in r²SCAN is typically 0 to 15% below the measured edge of absorption, by our tests."], "values": {"infrared_active_lines": 18, "strongest_line_cm-1": 409, "its_intensity_km_per_mol": 1959, "total_intensity_km_per_mol": 7363, "highest_polar_longitudinal_frequency_cm-1": 1046, "lines": [{"frequency_cm-1": 85, "symmetry": "Au", "relative_intensity": null, "raman_active": false, "kinetic_energy": "O 59%, Ti 41%"}, {"frequency_cm-1": 96, "symmetry": "Ag", "relative_intensity": null, "raman_active": true, "kinetic_energy": "Ti 41%, O 33%, Ca 25%"}, {"frequency_cm-1": 106, "symmetry": "B2g", "relative_intensity": null, "raman_active": true, "kinetic_energy": "O 85%, Ti 15%"}, {"frequency_cm-1": 124, "symmetry": "B1g", "relative_intensity": null, "raman_active": true, "kinetic_energy": "O 73%, Ti 21%"}, {"frequency_cm-1": 128, "symmetry": "B1u (∥ c)", "relative_intensity": 0, "raman_active": false, "kinetic_energy": "Ti 50%, O 48%"}, {"frequency_cm-1": 143, "symmetry": "B3g", "relative_intensity": null, "raman_active": true, "kinetic_energy": "O 53%, Ca 24%, Ti 23%"}, {"frequency_cm-1": 158, "symmetry": "B3u (∥ a)", "relative_intensity": 0, "raman_active": false, "kinetic_energy": "O 64%, Ca 35%"}, {"frequency_cm-1": 163, "symmetry": "B1g", "relative_intensity": null, "raman_active": true, "kinetic_energy": "Ca 76%, O 24%"}, {"frequency_cm-1": 179, "symmetry": "B1u (∥ c)", "relative_intensity": 1, "raman_active": false, "kinetic_energy": "O 56%, Ca 29%"}, {"frequency_cm-1": 190, "symmetry": "B3g", "relative_intensity": null, "raman_active": true, "kinetic_energy": "Ca 45%, Ti 31%, O 24%"}, {"frequency_cm-1": 197, "symmetry": "Au", "relative_intensity": null, "raman_active": false, "kinetic_energy": "O 61%, Ti 39%"}, {"frequency_cm-1": 217, "symmetry": "B2u (∥ b)", "relative_intensity": 0, "raman_active": false, "kinetic_energy": "Ti 55%, O 45%"}, {"frequency_cm-1": 222, "symmetry": "B3u (∥ a)", "relative_intensity": 0, "raman_active": false, "kinetic_energy": "O 36%, Ca 34%, Ti 30%"}, {"frequency_cm-1": 241, "symmetry": "Ag", "relative_intensity": null, "raman_active": true, "kinetic_energy": "O 53%, Ca 43%"}, {"frequency_cm-1": 245, "symmetry": "B2u (∥ b)", "relative_intensity": 10, "raman_active": false, "kinetic_energy": "O 47%, Ca 45%"}, {"frequency_cm-1": 262, "symmetry": "B2g", "relative_intensity": null, "raman_active": true, "kinetic_energy": "Ti 81%, O 19%"}, {"frequency_cm-1": 269, "symmetry": "B1g", "relative_intensity": null, "raman_active": true, "kinetic_energy": "Ti 74%, O 20%"}, {"frequency_cm-1": 277, "symmetry": "B1u (∥ c)", "relative_intensity": 7, "raman_active": false, "kinetic_energy": "Ca 49%, O 49%"}, {"frequency_cm-1": 286, "symmetry": "B3g", "relative_intensity": null, "raman_active": true, "kinetic_energy": "O 49%, Ti 40%"}, {"frequency_cm-1": 295, "symmetry": "Ag", "relative_intensity": null, "raman_active": true, "kinetic_energy": "O 86%"}, {"frequency_cm-1": 299, "symmetry": "B2u (∥ b)", "relative_intensity": 3, "raman_active": false, "kinetic_energy": "O 79%, Ca 17%"}, {"frequency_cm-1": 335, "symmetry": "B3g", "relative_intensity": null, "raman_active": true, "kinetic_energy": "O 66%, Ti 21%"}, {"frequency_cm-1": 348, "symmetry": "B3g", "relative_intensity": null, "raman_active": true, "kinetic_energy": "O 56%, Ti 42%"}, {"frequency_cm-1": 369, "symmetry": "Ag", "relative_intensity": null, "raman_active": true, "kinetic_energy": "O 44%, Ti 31%, Ca 25%"}, {"frequency_cm-1": 394, "symmetry": "B2u (∥ b)", "relative_intensity": 7, "raman_active": false, "kinetic_energy": "O 77%, Ca 19%"}, {"frequency_cm-1": 409, "symmetry": "B3u (∥ a)", "relative_intensity": 100, "raman_active": false, "kinetic_energy": "O 72%, Ti 17%", "motion": "stretches Ti–O"}, {"frequency_cm-1": 418, "symmetry": "Ag", "relative_intensity": null, "raman_active": true, "kinetic_energy": "Ti 50%, O 45%"}, {"frequency_cm-1": 420, "symmetry": "B1u (∥ c)", "relative_intensity": 56, "raman_active": false, "kinetic_energy": "O 63%, Ti 37%"}, {"frequency_cm-1": 435, "symmetry": "B1g", "relative_intensity": null, "raman_active": true, "kinetic_energy": "O 86%"}, {"frequency_cm-1": 443, "symmetry": "B1u (∥ c)", "relative_intensity": 62, "raman_active": false, "kinetic_energy": "O 78%, Ti 22%", "motion": "stretches Ti–O"}, {"frequency_cm-1": 463, "symmetry": "Au", "relative_intensity": null, "raman_active": false, "kinetic_energy": "O 80%, Ti 20%", "motion": "stretches Ti–O"}, {"frequency_cm-1": 469, "symmetry": "Ag", "relative_intensity": null, "raman_active": true, "kinetic_energy": "O 69%, Ti 31%"}, {"frequency_cm-1": 497, "symmetry": "B3u (∥ a)", "relative_intensity": 36, "raman_active": false, "kinetic_energy": "O 91%", "motion": "stretches Ti–O"}, {"frequency_cm-1": 519, "symmetry": "B2u (∥ b)", "relative_intensity": 10, "raman_active": false, "kinetic_energy": "O 72%, Ti 27%"}, {"frequency_cm-1": 526, "symmetry": "B3g", "relative_intensity": null, "raman_active": true, "kinetic_energy": "O 98%"}, {"frequency_cm-1": 535, "symmetry": "Ag", "relative_intensity": null, "raman_active": true, "kinetic_energy": "O 95%"}, {"frequency_cm-1": 590, "symmetry": "B2g", "relative_intensity": null, "raman_active": true, "kinetic_energy": "O 96%", "motion": "stretches Ti–O"}, {"frequency_cm-1": 597, "symmetry": "B1g", "relative_intensity": null, "raman_active": true, "kinetic_energy": "O 97%", "motion": "stretches Ti–O"}, {"frequency_cm-1": 630, "symmetry": "B1u (∥ c)", "relative_intensity": 3, "raman_active": false, "kinetic_energy": "O 92%", "motion": "stretches Ti–O"}, {"frequency_cm-1": 652, "symmetry": "B2u (∥ b)", "relative_intensity": 0, "raman_active": false, "kinetic_energy": "O 68%, Ti 32%"}, {"frequency_cm-1": 678, "symmetry": "B3g", "relative_intensity": null, "raman_active": true, "kinetic_energy": "O 78%, Ti 19%", "motion": "stretches Ti–O"}, {"frequency_cm-1": 912, "symmetry": "B1u (∥ c)", "relative_intensity": 8, "raman_active": false, "kinetic_energy": "O 77%, Ti 23%", "motion": "stretches Ti–O"}, {"frequency_cm-1": 947, "symmetry": "B2u (∥ b)", "relative_intensity": 72, "raman_active": false, "kinetic_energy": "O 75%, Ti 25%", "motion": "stretches Ti–O"}, {"frequency_cm-1": 954, "symmetry": "B3g", "relative_intensity": null, "raman_active": true, "kinetic_energy": "O 76%, Ti 24%", "motion": "stretches Ti–O"}, {"frequency_cm-1": 972, "symmetry": "Ag", "relative_intensity": null, "raman_active": true, "kinetic_energy": "O 74%, Ti 26%", "motion": "stretches Ti–O"}]}, "structure": {"cell": {"a": 3.769, "b": 11.017, "c": 11.428}, "sites": [["Ca", "4c", 0, 0.095, 0.25], ["Ti", "8f", 0, 0.2065, 0.5973], ["O", "4c", 0, 0.7126, 0.25], ["O", "8f", 0, 0.0567, 0.6201], ["O", "8f", 0, 0.2378, 0.0758]], "relaxed_in": "r²SCAN", "starting_structure": "a calculated one from the Materials Project"}, "ground_state": {"method": "r²SCAN", "program": "dft", "energy_above_hull_meV_per_atom": 108, "magnetic_order": "none"}, "notes_on_the_results": {"notes": ["The Born charges, as means over directions and each element's atoms, are 2.55 for Ca, 3.87 for Ti and −2.06 for O. A line's dipole needn't follow from the mean Born charges, since their principal values run from 1.95 to 3.34 for Ca and from −3.64 to −0.78 for O.", "The remaining notes are on the crystal's structure and ground state.", "The crystal lies 108 meV per atom above another structure of this formula, one built by analogy with a form of CaGe₂O₅, in space group Pbam."]}, "run_times": {"this_property": ["r²SCAN DFPT Γ-point phonons, permittivity and Born charges with their ground state (16 atoms, 40 k-points, further k-points of its own for the field's response): 26 s on 16 vCPUs (AMD EPYC)."]}}